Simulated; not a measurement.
{"formula": "CaB4O7", "space_group": "P2_1/c", "property": "relaxed structure and ground state", "method": {"name": "MS2", "program": "VASP 6.6.1", "in_general": "The crystal is relaxed with density functional theory in VASP, a plane-wave PAW code, using MS2, a meta-GGA functional, with spin. DFT starts from a learned potential's guess (PET-MAD or PET-OMat) where that lies near the starting structure, and from the starting structure too where the guess goes far. A few collinear magnetic orders are tried wherever a moment survives, and the relaxation keeps the starting symmetry unless such an order lowers it. All this is at 0 K, for perfectly ordered crystals, without zero-point energy, spin–orbit coupling, a Hubbard U or long-range dispersion forces. VASP gives the energies, forces and stresses, and our own optimiser moves the atoms and the cell, with the stress corrected for the finite cutoff. In our tests, runs on one structure settled in states up to 0.17 eV per atom apart, and volumes were up to 8% too small."}, "values": {"volume_Å3_per_atom": 9.9, "density_g_per_cm3": 2.73, "formation_energy_eV_per_atom": -2.669, "band_gap_eV": 6.14, "least_direct_gap_eV": 6.14, "magnetic_order": "none"}, "structure": {"cell": {"a": 7.831, "b": 9.873, "c": 14.39, "beta": 121.34}, "sites": [["Ca", "4e", 0.014, 0.116, 0.3461], ["Ca", "4e", 0.3579, 0.0818, 0.062], ["B", "4e", 0.0837, 0.5702, 0.6818], ["B", "4e", 0.129, 0.7102, 0.5521], ["B", "4e", 0.2231, 0.1101, 0.8013], ["B", "4e", 0.2233, 0.1784, 0.2085], ["B", "4e", 0.2751, 0.6725, 0.8688], ["B", "4e", 0.2907, 0.5849, 0.0353], ["B", "4e", 0.299, 0.1085, 0.6523], ["B", "4e", 0.4371, 0.7087, 0.5424], ["O", "4e", 0.0064, 0.1492, 0.925], ["O", "4e", 0.0728, 0.026, 0.8022], ["O", "4e", 0.1242, 0.6519, 0.0445], ["O", "4e", 0.1519, 0.2479, 0.2631], ["O", "4e", 0.1976, 0.0465, 0.1782], ["O", "4e", 0.2181, 0.5766, 0.9163], ["O", "4e", 0.2181, 0.6706, 0.7616], ["O", "4e", 0.2621, 0.6372, 0.5401], ["O", "4e", 0.2671, 0.0385, 0.7237], ["O", "4e", 0.3092, 0.0553, 0.5694], ["O", "4e", 0.313, 0.249, 0.6613], ["O", "4e", 0.3879, 0.7191, 0.4281], ["O", "4e", 0.3993, 0.1113, 0.9098], ["O", "4e", 0.4689, 0.663, 0.0931]], "relaxed_in": "MS2", "starting_structure": "a measured one from the Crystallography Open Database", "before_relaxation": {"space_group": "P2_1/c", "cell": {"a": 7.85, "b": 9.95, "c": 14.381, "beta": 120.96}, "sites": [["Ca", "4e", 0.0176, 0.1179, 0.3476], ["Ca", "4e", 0.3633, 0.0809, 0.0667], ["B", "4e", 0.083, 0.568, 0.681], ["B", "4e", 0.131, 0.709, 0.551], ["B", "4e", 0.221, 0.108, 0.802], ["B", "4e", 0.224, 0.18, 0.208], ["B", "4e", 0.278, 0.673, 0.869], ["B", "4e", 0.29, 0.586, 0.035], ["B", "4e", 0.303, 0.106, 0.654], ["B", "4e", 0.436, 0.707, 0.541], ["O", "4e", 0.008, 0.147, 0.926], ["O", "4e", 0.069, 0.025, 0.802], ["O", "4e", 0.121, 0.654, 0.044], ["O", "4e", 0.149, 0.25, 0.261], ["O", "4e", 0.197, 0.049, 0.178], ["O", "4e", 0.219, 0.577, 0.916], ["O", "4e", 0.221, 0.668, 0.761], ["O", "4e", 0.259, 0.637, 0.538], ["O", "4e", 0.272, 0.037, 0.725], ["O", "4e", 0.31, 0.054, 0.57], ["O", "4e", 0.317, 0.248, 0.663], ["O", "4e", 0.386, 0.719, 0.426], ["O", "4e", 0.397, 0.11, 0.912], ["O", "4e", 0.471, 0.665, 0.093]]}}, "measured": ["The calculation began from the structure of COD 1531019 (Zayakina and Brovkin, Kristallografiya, 1977)."], "notes_on_the_results": {"notes": ["Relaxed CaB₄O₇: space group P2_1/c, 96 atoms in the primitive cell, 9.90 Å³ per atom, 2.73 g/cm³", "Neighbours: Ca1 has 8 O at 2.34 to 2.88 Å. Ca2 has 9 O (7 at 2.26 to 2.58 and 2 at 3.18 to 3.25 Å) [2 more O at 3.61 to 3.62 Å]. B1, B3, B6 and B8 have 4 O at 1.42 to 1.53 Å. B2, B4, B5 and B7 have 3 O at 1.34 to 1.40 Å. O1 and O13 have 2 B at 1.40 to 1.53 Å (116 to 129° apart) and 2 Ca at 2.39 to 2.59 Å. O2, O3, O4, O5, O6, O11 and O12 have 2 B at 1.35 to 1.53 Å (117 to 137° apart) and 1 Ca at 2.34 to 2.58 Å. O7 and O10 have 2 B at 1.34 to 1.47 Å (125 to 129° apart) and 1 Ca at 2.69 to 2.88 Å. O8 has 2 B at 1.35 and 1.53 Å (120° apart) and 1 Ca at 2.26 Å. O9 has 2 B at 1.36 and 1.50 Å (121° apart) and 2 Ca at 2.43 and 3.18 Å. O14 has 2 B at 1.42 Å (109° apart). The shortest Ca–B distance is 2.84 Å and Ca–Ca 3.86 Å.", "Formation energy: −2.669 eV per atom, from fcc Ca (space group Fm-3m), α-rhombohedral B (space group R-3m) and O₂ molecules.", "Magnetism: no moments survive from a start with parallel spins.", "Band gap (MS2): 6.14 eV, direct, at Γ."]}, "run_times": {"this_calculation": ["The learned potential PET-MAD, first guess at the structure, which DFT may not use (96 atoms): 63 s on 4 vCPUs (AMD EPYC).", "VASP, MS2 single point, 2 runs (96 atoms): 20 min (6 k-points, spin-polarised, light settings) and 27 min (24 k-points) on 16 vCPUs (Intel Xeon).", "The learned potential PET-OMat, finite-difference Hessian to precondition DFT's relaxation (96 atoms): 71 s on 4 vCPUs (AMD EPYC).", "VASP, MS2 relaxation (96 atoms, 6 k-points, 4 steps): 55 min on 16 vCPUs (AMD EPYC).", "VASP, MS2 single point with band energies (96 atoms, 12 k-points, bands at 61 k-points): 2.2 h on 16 vCPUs (Intel Xeon).", "Together these used 63 vCPU-hours."]}}